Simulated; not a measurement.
{"formula": "TaNb5W4", "space_group": "P4/mmm", "property": "optical response and colour of a metal", "method": {"name": "r²SCAN", "program": "dft", "known_error": "In our tests on 21 metals, its reflectance near 633 nm missed the measured one by 4 percentage points in the median, but by 19 to 28 in copper, TiN and AuAl₂, and in an earlier test by 38 in VN."}, "notes": ["The spectrum is that of independent particles, without local fields or spin–orbit coupling. The free electrons' damping isn't calculated, but taken as 0.1 eV. The transitions between bands are smeared by 0.1 eV, and their lifetimes, which would smooth peaks and dips, are left out.", "A reflectance is a flat surface's at normal incidence, and the colour is that of its mirror reflection in daylight. They and ε are means over polarisations. The film is free-standing and has that mean ε, and the sunlight is AM1.5G. The sphere is far smaller than the wavelength, and a value for a range is a mean over photon energy.", "The lowest plasmon is taken as the first energy at which ε₁ rises through zero with an ε₂ under 2, or under 5 if that zero is sharp. The strongest peak of energy loss can lie far higher. Over 8 eV ε₁ often grazes zero, so the plasmon can be many eV wide, and another zero could have counted. Its energy hasn't been tested against measurement."], "values": {"unscreened_plasma_energy_of_free_electrons_eV": 7.25, "least_unscreened_plasma_energy_over_polarisations_eV": 6.31, "polarisation_of_plasmon_and_onset": "across c", "lowest_plasmon_eV": 14.39, "interband_onset_eV": null, "reflectance_percent": {"450 nm": 53, "550 nm": 55, "633 nm": 58, "650 nm": 58}, "permittivity_at_633_nm": {"ε1": -2.9, "ε2": 22}, "interband_ε2": {"0.5 eV": 72, "0.75 eV": 31, "1 eV": 21, "1.25 eV": 19, "1.5 eV": 20, "2 eV": 21, "3 eV": 20, "5 eV": 23}, "plasmonic_quality_−ε1/ε2_at_633_nm": 0.13, "colour_CIELAB": {"L*": 79, "a*": 1, "b*": 1, "C*": 2}, "sunlight_absorbed_by_an_opaque_piece_percent": 33, "daylight_through_a_10_nm_film_percent": 21, "width_of_hyperbolic_range_eV": 0.0, "absorption_of_a_small_sphere_in_water_um2_per_um3": {"400 to 700 nm": 12, "700 to 1350 nm": 4.6}, "mean_interband_ε2_from_800_to_2500_nm": 27}, "structure": {"cell": {"a": 3.238, "c": 16.256}, "sites": [["Ta", "1a", 0, 0, 0], ["Nb", "1d", 0.5, 0.5, 0.5], ["Nb", "2h", 0.5, 0.5, 0.1054], ["Nb", "2h", 0.5, 0.5, 0.3023], ["W", "2g", 0, 0, 0.202], ["W", "2g", 0, 0, 0.4009]], "relaxed_in": "r²SCAN", "starting_structure": "a calculated one from the Alexandria database"}, "ground_state": {"method": "r²SCAN", "program": "dft", "energy_above_hull_meV_per_atom": 35, "magnetic_order": "none"}, "notes_on_the_results": {"notes": ["The free electrons' plasma energy is 7.25 eV (7.7 across c and 6.3 along c). The plasmon is given for light polarised across c, where the crystal conducts best. That polarisation's ε₁ first rises through zero at 2.47 eV, but with an ε₂ of 21 that is too damped to count as a plasmon. The lowest zero that is sharp, or has little loss, is the plasmon at 14.39 eV.", "Up to 8 eV, the mean ε₂ of the transitions between bands has a local peak of 24 at 4.9 eV. For light polarised across c, the ε₂ of the transitions between bands is already over 1 at 0.3 eV, the lowest energy that is looked at, so no onset is given. A clear window, in which it stays under 1 just above the plasmon, is looked for only where the plasmon lies under 5 eV.", "Between 0.5 and 5 eV, a small sphere of it in water absorbs with its most prominent peak at 3.84 eV, where its cross-section for each volume is 27 μm² per μm³ and ε is 1.0 + 13i. The sphere's plasmon needs ε₁ near −3.5 and a small ε₂.", "From 2.33 eV to 2.46 eV, ε₁ is negative for one polarisation and positive for another. But to count as hyperbolic it has to be larger in size than ε₂ in both, and no such range is 0.05 eV wide. Within that stretch it comes nearest at 2.36 eV, where ε is −0.05 + 21i across c and 0.22 + 21i along c."]}, "run_times": {"this_property": ["r²SCAN single point with independent-particle optics (10 atoms, 507 k-points, 171 bands, k·p interpolation between the k-points): 2.7 min on 4 vCPUs (AMD EPYC)."]}}